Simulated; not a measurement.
{"formula": "Zr2Co", "space_group": "I4/mcm", "property": "phonon-limited electrical resistivity", "method": {"name": "An attempt at harmonic phonons and their coupling to each spin's electrons by linear response in PBEsol, without spin–orbit coupling", "program": "dft", "known_error": "It leaves out magnons and disorder of the spins, and in our tests it gave 0.24 to 0.79 times the measured resistivities of seven magnets that are ordered at 300 K, and Fe's current a polarisation of 21%, against 77% measured in a film (arXiv:2412.20531)."}, "notes": ["It's in PBEsol since we don't run r²SCAN's linear response on magnets.", "The remaining notes are on the crystal's structure and ground state.", "r²SCAN puts the magnetic metals Cr, Fe and Co too low in energy beside many of their compounds, so one that has been made can seem unstable, most of all where that element is among its competing phases.", "r²SCAN can give a metal moments that are too large, or that the real one lacks, and can choose the wrong order."], "caution": "The crystal's structure or ground state is in some doubt; see the notes after the results.", "values": {"resistivity_300K_microohm_cm": null}, "structure": {"cell": {"a": 6.317, "c": 5.598}, "sites": [["Zr", "8h", 0.1752, 0.6752, 0], ["Co", "4a", 0, 0, 0.25]], "relaxed_in": "r²SCAN", "starting_structure": "a measured one from the Crystallography Open Database"}, "ground_state": {"method": "r²SCAN", "program": "dft", "energy_above_hull_meV_per_atom": 46, "magnetic_order": "antiferromagnetic"}, "notes_on_the_results": {"notes": ["No value is given. PBEsol loses its moments, so the response would be of another state than the ground state's. Either state may be the real one.", "The remaining notes are on the crystal's structure and ground state.", "Learned potentials relaxed some other structures of this formula and put them higher, and DFT didn't calculate them, so one may still be lower.", "In its magnetic order, a distortion strains the crystal by up to 0.3%, which is averaged out in the structure that is given."]}, "run_times": {"this_property": ["PBEsol single point, 2 runs (12 atoms): 20 s (48 k-points, spin-polarised) and 35 s (500 k-points) on 4 vCPUs (Intel Xeon).", "PBEsol single point (12 atoms, 500 k-points, spin-polarised): 29 s on 16 vCPUs (Intel Xeon).", "PBEsol relaxation (12 atoms, 180 k-points, 6 steps): 17 s on 16 vCPUs (Intel Xeon).", "Together these used 16 vCPU-minutes."]}}